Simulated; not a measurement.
{"formula": "Ba2Zr3S8", "space_group": "C2/m", "property": "Bader charges", "method": {"name": "r²SCAN+rVV10, with Bader's analysis of the density", "program": "our DFT code", "known_error": "In our tests on over 100 crystals, our DFT code's and VASP's mean charges of an element differed by 0.01 e in the median, and by about 0.3 e at most, in perchlorates, where our DFT code's match a calculation with all the electrons."}, "notes": ["Sites are numbered by element in the order of the structure's list, and are given only where an element's atoms differ by 0.05 e or more.", "A Bader charge is not an oxidation state: in a salt it's usually smaller, and in an alloy it also counts how the atoms share the space.", "Our own script averages the atoms' charges, and gives any maximum of the density on a bond between two like atoms of a non-metal or metalloid to those atoms.", "The remaining notes are on the crystal's structure and ground state.", "The gap in r²SCAN+rVV10 is typically 20 to 30% too narrow, by our tests."], "structure": {"cell": {"a": 14.863, "b": 7.653, "c": 6.583, "beta": 108.23}, "sites": [["Ba", "4i", 0.2637, 0, 0.8281], ["Zr", "2a", 0, 0, 0], ["Zr", "4h", 0, 0.2618, 0.5], ["S", "4i", 0.0994, 0, 0.3977], ["S", "4i", 0.39, 0, 0.5337], ["S", "8j", 0.1001, 0.2308, 0.8928]], "relaxed_in": "r²SCAN+rVV10", "starting_structure": "a calculated one from the Alexandria database"}, "values": {"mean_charges_e": {"Ba": 1.53, "Zr": 2.22, "S": -1.22}, "charges_of_unlike_sites_e": {"S1": -1.24, "S2": -1.16, "S3": -1.23}, "mean_basin_volumes_Å3": {"Ba": 28.3, "Zr": 12.6, "S": 32.4}}, "ground_state": {"method": "r²SCAN+rVV10", "program": "our DFT code", "energy_above_hull_meV_per_atom": 52, "magnetic_order": "none"}, "run_times": {"this_property": ["Our DFT code, r²SCAN+rVV10 single point with Bader charges (13 atoms, 120 k-points): 14 s on 16 vCPUs (AMD EPYC)."]}}